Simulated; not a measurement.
{"formula": "MgB2", "space_group": "P6/mmm", "property": "formation and cohesive energy", "units": {"formation energy": "eV per atom", "cohesive energy": "eV per atom"}, "notes": ["The measured volume is a single paper's, mostly at room temperature, and other papers' can differ from it by 1 or 2%.", "These energies are for 0 K, without zero-point motion, and without spin–orbit coupling unless their method names it.", "The starting structure is a measured one from the Crystallography Open Database, with 3 atoms in the primitive cell.", "A method without structure_from relaxed the crystal itself. Its time sums all of its runs on this crystal, with any search of magnetic orders. A method with structure_from starts from that ground state, whose runs its time leaves out, and so does one with relaxed_again_from, which then relaxes the crystal by its own method. Runs on elements and free atoms, which many crystals share, are mostly left out too. Machines differ, so like runs' times can differ severalfold. K-points are counted before symmetry."], "calculated": {"learned potentials": [{"method": "MACE-MPA-0 (a learned potential that was trained on PBE), at its own relaxed structure and not DFT's", "program": "UPET 0.3.1; MACE 0.3.16; ASE 3.30", "values": {"formation energy": -0.145}, "vCPU_hours": 0.28, "longest_run": "The learned potentials MACE-MPA-0, PET-MAD, PET-OMat and PET-OMATPES, relaxation in each (32 atoms): 46 s on 4 vCPUs (AMD EPYC)", "time_is_shared_with": ["PET-MAD", "PET-OMATPES", "PET-OMat"]}, {"method": "PET-MAD (a learned potential that was trained on r²SCAN), at its own relaxed structure and not DFT's", "program": "UPET 0.3.1; MACE 0.3.16; ASE 3.30", "values": {"formation energy": -0.195}, "vCPU_hours": 0.28, "longest_run": "The learned potentials MACE-MPA-0, PET-MAD, PET-OMat and PET-OMATPES, relaxation in each (32 atoms): 46 s on 4 vCPUs (AMD EPYC)", "time_is_shared_with": ["PET-OMATPES", "PET-OMat", "MACE-MPA-0"]}, {"method": "PET-OMat (a learned potential that was trained on PBE), at its own relaxed structure and not DFT's", "program": "UPET 0.3.1; MACE 0.3.16; ASE 3.30", "values": {"formation energy": -0.123}, "vCPU_hours": 0.28, "longest_run": "The learned potentials MACE-MPA-0, PET-MAD, PET-OMat and PET-OMATPES, relaxation in each (32 atoms): 46 s on 4 vCPUs (AMD EPYC)", "time_is_shared_with": ["PET-MAD", "PET-OMATPES", "MACE-MPA-0"]}, {"method": "PET-OMATPES (a learned potential that was trained on r²SCAN), at its own relaxed structure and not DFT's", "program": "UPET 0.3.1; MACE 0.3.16; ASE 3.30", "values": {"formation energy": -0.184}, "vCPU_hours": 0.28, "longest_run": "The learned potentials MACE-MPA-0, PET-MAD, PET-OMat and PET-OMATPES, relaxation in each (32 atoms): 46 s on 4 vCPUs (AMD EPYC)", "time_is_shared_with": ["PET-MAD", "PET-OMat", "MACE-MPA-0"]}], "the local density approximation": [{"method": "LDA", "program": "our DFT code", "notes": ["Its PAW files were made for PBE, and in tests two programs' LDA formation energies typically differed by 0.01 eV per atom, and by 0.02 in oxides."], "values": {"formation energy": -0.15}, "volume_above_measured_percent": -5.0, "vCPU_hours": 0.036, "longest_run": "Our DFT code, LDA relaxation (3 atoms, 9,196 k-points, 4 steps): 24 s on 4 vCPUs (Intel Xeon)"}], "GGAs": [{"method": "AM05", "program": "VASP 6.6.1", "values": {"formation energy": -0.105}, "volume_above_measured_percent": -2.2}, {"method": "BLYP", "program": "our DFT code", "values": {"formation energy": -0.189}, "volume_above_measured_percent": 0.9, "vCPU_hours": 0.042, "longest_run": "Our DFT code, BLYP relaxation (3 atoms, 9,196 k-points, 5 steps): 30 s on 4 vCPUs (Intel Xeon)"}, {"method": "PBE", "program": "VASP 6.6.1", "values": {"formation energy": -0.13}, "volume_above_measured_percent": -0.6}, {"method": "PBE", "program": "our DFT code", "values": {"formation energy": -0.13}, "volume_above_measured_percent": -0.6, "vCPU_hours": 0.027, "longest_run": "Our DFT code, PBE relaxation (3 atoms, 9,196 k-points, 5 steps): 13 s on 4 vCPUs (Intel Xeon)"}, {"method": "PBEsol", "program": "our DFT code", "values": {"formation energy": -0.134}, "volume_above_measured_percent": -2.1, "vCPU_hours": 0.026, "longest_run": "Our DFT code, PBEsol relaxation (3 atoms, 9,196 k-points, 5 steps): 9 s on 4 vCPUs (Intel Xeon)"}, {"method": "PBEsol", "program": "VASP 6.6.1", "values": {"formation energy": -0.133}, "volume_above_measured_percent": -2.1}, {"method": "revPBE", "program": "our DFT code", "values": {"formation energy": -0.124}, "volume_above_measured_percent": 1.2, "vCPU_hours": 0.027, "longest_run": "Our DFT code, revPBE relaxation (3 atoms, 8,379 k-points, 5 steps): 11 s on 4 vCPUs (Intel Xeon)"}, {"method": "RPBE", "program": "our DFT code", "values": {"formation energy": -0.122}, "volume_above_measured_percent": 1.7, "vCPU_hours": 0.022, "longest_run": "Our DFT code, RPBE relaxation (3 atoms, 8,379 k-points, 5 steps): 10 s on 4 vCPUs (Intel Xeon)"}], "GGAs with dispersion forces": [{"method": "BEEF-vdW", "program": "VASP 6.6.1", "values": {"formation energy": -0.123}, "volume_above_measured_percent": -0.3}, {"method": "optB86b-vdW", "program": "VASP 6.6.1", "values": {"formation energy": -0.169}, "volume_above_measured_percent": -1.1}, {"method": "optB88-vdW", "program": "VASP 6.6.1", "values": {"formation energy": -0.194}, "volume_above_measured_percent": -1.0}, {"method": "PBE+D3", "program": "our DFT code", "values": {"formation energy": -0.184}, "volume_above_measured_percent": -3.9, "vCPU_hours": 0.03, "longest_run": "Our DFT code, PBE+D3 relaxation (3 atoms, 9,196 k-points, 5 steps): 17 s on 4 vCPUs (Intel Xeon)"}, {"method": "rev-vdW-DF2", "program": "VASP 6.6.1", "values": {"formation energy": -0.155}, "volume_above_measured_percent": -1.3}, {"method": "revPBE+D3", "program": "our DFT code", "values": {"formation energy": -0.227}, "volume_above_measured_percent": -5.3, "vCPU_hours": 0.039, "longest_run": "Our DFT code, revPBE+D3 relaxation (3 atoms, 9,196 k-points, 4 steps): 24 s on 4 vCPUs (Intel Xeon)"}, {"method": "rVV10", "program": "VASP 6.6.1", "values": {"formation energy": -0.112}, "volume_above_measured_percent": -0.8}, {"method": "vdW-DF-cx", "program": "VASP 6.6.1", "values": {"formation energy": -0.162}, "volume_above_measured_percent": -0.6}, {"method": "vdW-DF2", "program": "VASP 6.6.1", "values": {"formation energy": -0.144}, "volume_above_measured_percent": 0.7}, {"method": "vdW-DF3-opt2", "program": "VASP 6.6.1", "values": {"formation energy": -0.153}, "volume_above_measured_percent": -1.8}, {"method": "BEEF-vdW, with its ensemble's spread", "program": "VASP 6.6.1", "relaxed_again_from": "r²SCAN", "uncertainty_of_the_calculation": {"formation energy": 0.11}, "values": {"formation energy": -0.123}}], "meta-GGAs": [{"method": "LAK", "program": "VASP 6.6.1", "values": {"formation energy": -0.15}, "volume_above_measured_percent": -2.3}, {"method": "MS2", "program": "VASP 6.6.1", "values": {"formation energy": -0.162}, "volume_above_measured_percent": -2.3}, {"method": "revTPSS", "program": "VASP 6.6.1", "notes": ["In our tests this functional took one or more elements, which it isn't run on, to energies that seem too low by over 0.1 eV per atom. A compound could do the same."], "values": {"formation energy": -0.147}, "volume_above_measured_percent": -1.8}, {"method": "r²SCAN", "program": "our DFT code", "values": {"formation energy": -0.182, "cohesive energy": 4.88}, "volume_above_measured_percent": -1.4, "vCPU_hours": 0.15, "longest_run": "Our DFT code, r²SCAN relaxation (3 atoms, 9,196 k-points, 5 steps): 31 s on 16 vCPUs (Intel Xeon)"}, {"method": "r²SCAN", "program": "VASP 6.6.1", "values": {"formation energy": -0.195, "cohesive energy": 4.87}, "volume_above_measured_percent": -1.8}, {"method": "r²SCAN", "program": "ABINIT 10.8.3", "values": {"formation energy": -0.18}, "volume_above_measured_percent": -1.1}, {"method": "r²SCAN+D3", "program": "our DFT code", "values": {"formation energy": -0.207}, "volume_above_measured_percent": -2.9, "vCPU_hours": 0.062, "longest_run": "Our DFT code, r²SCAN+D3 relaxation (3 atoms, 9,196 k-points, 5 steps): 44 s on 4 vCPUs (Intel Xeon)"}, {"method": "r²SCAN+D4", "program": "our DFT code", "values": {"formation energy": -0.199}, "volume_above_measured_percent": -2.4, "vCPU_hours": 0.034, "longest_run": "Our DFT code, r²SCAN+D4 relaxation (3 atoms, 9,196 k-points, 5 steps): 19 s on 4 vCPUs (Intel Xeon)"}, {"method": "r²SCAN+rVV10", "program": "our DFT code", "values": {"formation energy": -0.187, "cohesive energy": 4.99}, "volume_above_measured_percent": -1.7, "vCPU_hours": 0.087, "longest_run": "Our DFT code, r²SCAN+rVV10 relaxation (3 atoms, 9,196 k-points, 5 steps): 15 s on 16 vCPUs (Intel Xeon)"}, {"method": "r²SCAN-L", "program": "VASP 6.6.1", "notes": ["In our tests this functional took one or more elements, which it isn't run on, to energies that seem too low by over 0.1 eV per atom. A compound could do the same."], "values": {"formation energy": -0.187}, "volume_above_measured_percent": -2.5}, {"method": "SCAN", "program": "VASP 6.6.1", "values": {"formation energy": -0.171}, "volume_above_measured_percent": -2.4}], "hybrid functionals": [{"method": "B3LYP", "program": "our DFT code", "values": {"formation energy": -0.178}, "volume_above_measured_percent": -0.8, "vCPU_hours": 0.57, "longest_run": "Our DFT code, B3LYP relaxation (3 atoms, 900 k-points, 5 steps): 95 s on 16 vCPUs (Intel Xeon)"}, {"method": "HSE06", "program": "our DFT code", "values": {"formation energy": -0.125}, "volume_above_measured_percent": -1.6, "vCPU_hours": 0.54, "longest_run": "Our DFT code, HSE06 relaxation (3 atoms, 900 k-points, 4 steps): 88 s on 16 vCPUs (Intel Xeon)"}, {"method": "HSE06", "program": "VASP 6.6.1", "values": {"formation energy": -0.128}, "volume_above_measured_percent": -1.9}, {"method": "HSE06+D3", "program": "our DFT code", "values": {"formation energy": -0.192}, "volume_above_measured_percent": -5.3, "vCPU_hours": 0.31, "longest_run": "Our DFT code, HSE06+D3 relaxation (3 atoms, 900 k-points, 5 steps): 50 s on 16 vCPUs (Intel Xeon)"}, {"method": "HSEsol", "program": "our DFT code", "values": {"formation energy": -0.127}, "volume_above_measured_percent": -2.7, "vCPU_hours": 0.34, "longest_run": "Our DFT code, HSEsol relaxation (3 atoms, 900 k-points, 5 steps): 42 s on 16 vCPUs (Intel Xeon)"}, {"method": "PBE0", "program": "our DFT code", "values": {"formation energy": -0.115}, "volume_above_measured_percent": -1.6, "vCPU_hours": 0.34, "longest_run": "Our DFT code, PBE0 relaxation (3 atoms, 900 k-points, 4 steps): 42 s on 16 vCPUs (Intel Xeon)"}, {"method": "r²SCAN0", "program": "our DFT code", "values": {"formation energy": -0.146}, "volume_above_measured_percent": -2.0, "vCPU_hours": 0.33, "longest_run": "Our DFT code, r²SCAN0 relaxation (3 atoms, 900 k-points, 5 steps): 40 s on 16 vCPUs (Intel Xeon)"}, {"method": "r²SCANh", "program": "our DFT code", "values": {"formation energy": -0.166}, "volume_above_measured_percent": -1.8, "vCPU_hours": 0.27, "longest_run": "Our DFT code, r²SCAN relaxation (3 atoms, 9,196 k-points, 5 steps): 31 s on 16 vCPUs (Intel Xeon)"}], "the RPA": [{"method": "RPA", "program": "VASP 6.6.1", "structure_from": "r²SCAN", "uncertainty_of_the_calculation": {"formation energy": 0.03, "cohesive energy": 0.05}, "notes": ["The RPA's orbitals, r²SCAN's and not PBEsol's, were chosen here partly because they matched measured energies and volumes slightly better, in tests that may have included this crystal."], "values": {"formation energy": -0.18, "cohesive energy": 4.36}}]}, "without_a_value": [{"methods": ["OFR2 in VASP"], "why": "Our set-up doesn't run it."}, {"methods": ["AFQMC on cohesion, on r²SCAN in our DFT code"], "why": "Our set-up doesn't run it: As it's set up here, AFQMC walks closed shells at one k-point, so it takes only an insulator without moments, and this crystal isn't one."}, {"methods": ["diffusion Monte Carlo on cohesion, on r²SCAN in our DFT code"], "why": "Our set-up doesn't run it: As it's set up here, diffusion Monte Carlo takes only an insulator without moments, and this crystal isn't one."}]}